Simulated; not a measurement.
{"formula": "Sb1.25In0.75S3", "space_group": "Pnma", "property": "random alloy", "of": {"alloy": "(Sb1-xInx)2S3", "x": 0.375}, "method": {"name": "r²SCAN+rVV10 on a special quasirandom cell of 120 atoms, at 0 K and without the entropy of mixing; the gap is HSE06's without spin–orbit coupling, self-consistent on one k-point, plus what a dense mesh adds in the end members, and with degenerate band edges averaged", "program": "The DFT code, and icet 4.0 for the arrangement", "known_error": "In our tests on 150 semiconductors to which it gave 1 to 4 eV, HSE06 missed the measured gap by 0.3 eV on average, and was up to about 1 eV too narrow in ionic ones."}, "notes": ["The distances are means over each shared site's 5 or 6 nearest atoms in the structure that is given, and leave out any bond that the cell has formed since.", "In is spread evenly over 2 kinds of site, though real atoms may prefer one.", "The formation energy is relative to fcc In, rhombohedral Sb and orthorhombic S₈.", "Coordinates of k are in the reciprocal axes of the conventional cell."], "caution": "Some of these results are doubtful; see the notes after them.", "values": {"band_gap_eV": 1.72, "band_gap_with_spin_orbit_eV": 1.71, "gap_type": null, "bowing_at_this_x_eV": null, "end_members_gaps_in_this_structure_eV": {"Sb2S3": 1.82}, "mixing_energy_meV_per_atom": -0.4, "interaction_parameter_eV_per_shared_site": -0.005, "formation_energy_eV_per_atom": -0.448, "density_g_per_cm3": 4.58, "volume_Å3_per_atom": 24.24, "volume_above_vegards_law_percent": -3.4, "mean_lengths_of_the_given_structures_bonds_Å": {"Sb–S": 2.78, "In–S": 2.69}}, "structure": {"cell": {"a": 11.97, "b": 3.9, "c": 10.394}, "sites": [[{"Sb": 0.625, "In": 0.375}, "4c", 0.0331, 0.25, 0.1714], [{"Sb": 0.625, "In": 0.375}, "4c", 0.3556, 0.25, 0.9684], ["S", "4c", 0.0472, 0.25, 0.645], ["S", "4c", 0.207, 0.25, 0.319], ["S", "4c", 0.3775, 0.25, 0.5421]], "relaxed_in": "r²SCAN+rVV10", "starting_structure": "one between the relaxed Sb2S3 and In2S3, both begun in the structure of Sb2S3, which is a measured one from the Crystallography Open Database"}, "ground_state": {"method": "r²SCAN+rVV10", "program": "dft", "energy_above_hull_meV_per_atom": 49}, "notes_on_the_results": {"notes": ["The cell didn't keep the structure that is given, since its atoms moved up to 1.2 Å from their sites, so its values are those of a distorted form.", "The valence top has only 23% of its weight at zone-boundary point k = (0, 0, 0.5) and the conduction bottom has only 29% of its weight at zone-boundary point k = (0, 0, 0.5), unlike an end member's, so the gap counts as neither direct nor indirect. It may be narrower in a larger cell.", "The bowing has no value, since the end members' structures differ too much. Taken as they stand, the gaps would give 3.14 eV.", "That figure is of the gap at zone-boundary point k = (0, 0, 0.5), which is 2.01 eV in Sb2S3 and 3.21 in In2S3.", "In the form that it relaxes to, In2S3 has a gap of 2.22 eV.", "In2S3 keeps this space group, but differs much from Sb2S3 in its atoms' places or its cell's shape, and the mixing energy and Vegard's law are taken from that form.", "By a learned potential, In2S3 would distort in this structure and gain 27 meV per atom. Its energy and volume leave that out, while the alloy's cell was free to distort, so the mixing energy may be too low, and the departure from Vegard's law may be the distortion's.", "Among measured and predicted phases the hull is of InSbS3 (Pnma) and Sb2S3 (Pnma), and lies 49 meV per atom below those end members.", "The structure is the supercell's average, in Sb2S3's symmetry, and the atoms lie up to 1.22 Å from its sites. A learned potential took the relaxation's first steps, and DFT finished it."]}, "run_times": {"this_property": ["r²SCAN+rVV10 single point, 2 runs (20 atoms): 5 s (12 k-points) and 15 s (20 k-points, spin-polarised) on 4 vCPUs (AMD EPYC).", "r²SCAN+rVV10 relaxation, 2 runs (20 atoms): 28 s (90 k-points, 5 steps) and 39 s (20 k-points, 8 steps) on 4 vCPUs.", "r²SCAN+rVV10 single point with band energies, 2 runs (20 atoms, 20 k-points): 4 s (bands at 17 k-points) and 9 s (bands at 59 k-points) on 16 vCPUs (AMD EPYC).", "r²SCAN+rVV10 single point with band energies, 2 runs (20 atoms, 20 k-points, bands at 8 k-points): 7 to 8 s each on 4 vCPUs (AMD EPYC).", "r²SCAN+rVV10+SOC single point with band energies (20 atoms, 12 k-points, bands at 13 k-points): 11 s on 16 vCPUs (AMD EPYC).", "The learned potential PET-MAD, first guess at the structure, which DFT may not use (20 atoms): 16 s on 4 vCPUs (Intel Xeon).", "r²SCAN+rVV10 single point, 4 runs (20 atoms): from 24 s to 45 s (both of those: 48 k-points) on 4 vCPUs, summing to 2.4 min.", "r²SCAN+rVV10 relaxation, 6 runs: from 6 s (20 atoms, 20 k-points, 2 steps) to 6.5 min (120 atoms, 2×2×2 k-mesh, 11 steps) on 16 vCPUs (Intel Xeon), summing to 7.5 min.", "r²SCAN+rVV10 single point with band energies, 4 runs: from 5 s (20 atoms, 20 k-points, bands at 11 k-points) to 2.1 min (120 atoms, 1 k-point, bands at 5 k-points) on 16 vCPUs (Intel Xeon), summing to 2.6 min.", "r²SCAN+rVV10 single point with band energies, 2 runs (20 atoms, 6 k-points, bands at 6 k-points): 9 to 21 s each on 4 vCPUs (Intel Xeon).", "The learned potential PET-MAD, relaxations of the shaken end members, with the choice of their supercell (120 atoms): 2.5 min on 4 vCPUs (Intel Xeon).", "HSE06 single point with band energies, 2 runs (20 atoms, bands at 6 k-points): 23 s (24 k-points) and 39 s (32 k-points) on 32 vCPUs (Intel Xeon).", "HSE06 single point with band energies, 2 runs (20 atoms, 6 k-points, bands at 6 k-points): 84 to 99 s each on 16 vCPUs (Intel Xeon).", "icet and the learned potential PET-MAD, search for a special quasirandom structure, and its relaxation to start DFT from (120 atoms): 2.5 min on 4 vCPUs (Intel Xeon).", "r²SCAN+rVV10+SOC single point with band energies, 3 runs: from 15 s (20 atoms, 6 k-points, bands at 6 k-points) to 3.3 min (120 atoms, 1 k-point, bands at 1 k-point) on 16 vCPUs (Intel Xeon), summing to 3.9 min.", "HSE06 single point with unfolded bands (120 atoms, 1 k-point, bands at 4 k-points): 28 min on 32 vCPUs (Intel Xeon).", "Together these used 21 vCPU-hours.", "Of these, the runs added for a random alloy's supercell (methods run: r²SCAN+rVV10, a learned potential, HSE06, r²SCAN+rVV10+SOC) used 21 vCPU-hours.", "A calculation may also rest on runs that weren't added for it.", "Its runs, timed or not, include those on its pure end members."]}}